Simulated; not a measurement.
{"formula": "LiYbS2", "space_group": "R-3m", "property": "plasma frequency and Fermi velocity", "method": {"name": "r²SCAN", "program": "The DFT code and BoltzTraP2 26.3.1", "known_error": "In our tests on 28 metals, its plasma frequencies missed the measured ones by 13% in the median and were mostly too high, most of all in the magnets Fe and FeSn, at 1.7 and 2.6 times the measured."}, "notes": ["BoltzTraP2 interpolated the bands from 914 irreducible k-points. The sums over the Fermi surface are at 300 K, without spin–orbit coupling, averaged over magnetic domains. The plasma frequency is Drude's, unscreened. All electrons are taken to have one mean free path λ, which isn't calculated. Correlations that make electrons heavier are left out.", "These are the figures of the magnetic order that is given, and can change much with that order.", "The remaining notes are on the crystal's structure and ground state.", "r²SCAN binds trivalent Yb too weakly, by about 0.6 eV for each Yb atom beyond its usual error, and divalent YbCl₂ by 0.4, in our tests against measurement. It also puts Yb's filled 4f levels too high, which narrows the gap of a compound of divalent Yb or closes it.", "r²SCAN can give a metal moments that are too large, or that the real one lacks, and can choose the wrong order."], "caution": "The crystal's structure or ground state is in some doubt; see the notes after the results.", "structure": {"cell": {"a": 3.878, "c": 18.126}, "sites": [["Li", "3a", 0, 0, 0], ["Yb", "3b", 0, 0, 0.5], ["S", "6c", 0, 0, 0.2491]], "relaxed_in": "r²SCAN", "starting_structure": "a calculated one from the Materials Project"}, "values": {"plasma_frequency_eV": 0.97, "rms_fermi_velocity_1e5_m_per_s": 1.22, "resistivity_times_mean_free_path_1e-16_ohm_m2": 91.0, "lowest_plasma_frequency_eV": 0.46, "highest_plasma_frequency_eV": 1.14, "resistivity_times_mean_free_path_along_best_axis_1e-16_ohm_m2": 69.1, "resistivity_times_mean_free_path_along_worst_axis_1e-16_ohm_m2": 250}, "ground_state": {"method": "r²SCAN", "program": "dft", "energy_above_hull_meV_per_atom": 36, "magnetic_order": "antiferromagnetic"}, "notes_on_the_results": {"notes": ["The plasma frequency is 1.14 eV in the ab plane and 0.46 along c, with a root mean square of 0.97. On their own k-mesh, these sums have 0.47 states per eV and atom at the Fermi level.", "The resistivity times λ is 69.1 × 10⁻¹⁶ Ω m² in the ab plane and 250 along c, with a harmonic mean of 91.0.", "The remaining notes are on the crystal's structure and ground state.", "With an open 4f shell on Yb, the crystal may really have a gap: in our tests r²SCAN left none in NaYbS₂, to which HSE06 gave 2.2 eV."]}, "run_times": {"this_property": ["r²SCAN single point with band energies, 6 runs (8 atoms, 1,568 k-points, spin-polarised): from 50 s (bands at 121 k-points) to 1.7 min (bands at 457 k-points) on 16 vCPUs (AMD EPYC), summing to 7.2 min.", "BoltzTraP2, band interpolation and Boltzmann transport, 3 runs (8 atoms, 8 bands): from 2 s (121 irreducible k-points) to 5 s (914 irreducible k-points) on 4 vCPUs (AMD EPYC), summing to 10 s.", "Together these used 1.9 vCPU-hours."]}}